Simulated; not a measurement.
{"formula": "Sr2LaRuO6", "space_group": "P2_1/c", "property": "refractive index and optical absorption", "method": {"name": "r²SCAN by independent particles, moved to HSE06's gap, without excitons, local fields, phonons or spin–orbit coupling", "program": "dft", "known_error": "We have no test on magnets, and in our tests on 54 other crystals with direct gaps over 1.2 eV, it missed the refractive index measured below the gap by 3% on average."}, "notes": ["In a magnet one shift for all transitions is crude, and those within an ion's own shell, which colour many such crystals, are missing. r²SCAN misplaces the f levels of La, so the transitions from or to them are unreliable.", "The onsets share the error of HSE06's gap. In our one test on a magnet of a 4d or 5d metal HSE06's gap was about 2 eV wider than the measured one, and in 44 magnetic insulators of 3d metals it missed by 0.7 eV on average.", "Coordinates of k are in the reciprocal axes of the conventional cell.", "The remaining notes are on the crystal's structure and ground state.", "r²SCAN can choose the wrong magnetic order, or give one to a crystal that really has none."], "caution": "The crystal's structure or ground state is in some doubt; see the notes after the results.", "values": {"refractive_index_at_long_wavelengths": 2.19, "electronic_permittivity": 4.81, "refractive_index_at_589_nm": 2.31, "refractive_index_at_589_nm_by_polarisation": {"at 18° from a": 2.29, "along b": 2.31, "at 17° from c": 2.33}, "birefringence_at_long_wavelengths": 0.017, "birefringence_at_589_nm": 0.039, "abbe_number": null, "onset_of_direct_absorption_at_1_per_μm_eV": 3.0, "onset_above_band_gap_eV": 0.44, "onset_of_direct_absorption_at_10_per_μm_eV": 3.12, "direct_absorption_at_589_nm_per_μm": 0, "efficiency_of_an_ideal_solar_cell_0.5_μm_thick_by_direct_absorption_percent": 4.4}, "structure": {"cell": {"a": 5.857, "b": 5.997, "c": 10.134, "beta": 124.49}, "sites": [["Sr", "4e", 0.2641, 0.0468, 0.7502], ["La", "2a", 0, 0, 0], ["Ru", "2d", 0.5, 0, 0.5], ["O", "4e", 0.1832, 0.0331, 0.2761], ["O", "4e", 0.2784, 0.6858, 0.0466], ["O", "4e", 0.3742, 0.2314, 0.054]], "relaxed_in": "r²SCAN", "starting_structure": "a calculated one from the Alexandria database"}, "ground_state": {"method": "r²SCAN", "program": "dft", "energy_above_hull_meV_per_atom": 25, "magnetic_order": "antiferromagnetic"}, "notes_on_the_results": {"notes": ["Every transition is moved up by 1.29 eV, which makes the least direct gap 2.71 eV, as in HSE06. The band gap in HSE06 is 2.57 eV, and without phonons nothing is absorbed between the two.", "The transition across r²SCAN's least direct gap, at the zone-boundary point k = (0, 0, 0.5), is forbidden or nearly so: its Kane energy 2|p|²/m is under 0.01 eV. No transition at that point up to 3.0 eV higher has a mean Kane energy of 1 eV.", "The polarisations' onsets lie close together: their spread, from where one reaches 1 per μm to where all do, is 0.06 eV.", "Up to 10 eV, the mean ε₂, smoothed, has peaks of 3.0 at 3.2 eV, 5.8 at 4.5 eV, 4.7 at 6.9 eV and 6.1 at 8.3 eV.", "The mean index rises by 0.1215 from 656 to 486 nm, for an Abbe number of 10.8, which doesn't count, since the crystal absorbs at or near those wavelengths.", "Sunlight (AM1.5G) offers 5.4 mA/cm² above the band gap of 2.57 eV, of which a film 500 nm thick on a mirror, with no reflection at its front, absorbs 2.1 by direct transitions. With only the radiative loss of a perfect absorber with that gap, a film's efficiency would be 4.4%.", "The remaining notes are on the crystal's structure and ground state.", "Without a U, the gap in r²SCAN of a compound with moments on an open d shell can be several times too narrow.", "The ground state leaves out spin–orbit coupling, which is strong on Ru, and can change or remove the moments, and with them the order and any gap."]}, "run_times": {"this_property": ["HSE06 single point with band energies (20 atoms, 24 k-points, bands at 7 k-points, spin-polarised): 60 s on 16 vCPUs (AMD EPYC).", "r²SCAN single point with independent-particle optics, 2 runs (20 atoms, 140 k-points, spin-polarised): 69 s (1 k-point for the optics, 81 empty bands) and 23 min (116 empty bands) on 16 vCPUs (AMD EPYC).", "Together these used 6.7 vCPU-hours."]}}